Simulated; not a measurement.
{"material": "amorphous Ge₁₅S₈₅", "nominal_atomic_percent": {"Ge": 15.0, "S": 85.0}, "how_its_cells_were_made": "A learned potential (a NEP) cooled 6 melts of about 100 atoms (starting temperature 1200 K) at 0.7 K/ps, under 0.3 GPa, and another, PET-MAD, annealed them. VASP, in r²SCAN+rVV10 without spin, then relaxed each glass's atoms and volume at 0 K. The melts were cooled under a load, which was chosen to bring six trial glasses near their measured densities. So fast a quench leaves more disorder than a real glass has, and the composition may really crystallise or unmix.", "cell": "Number 5 of 6. One cell's values scatter about the glass's.", "atoms_in_the_cell": {"Ge": 15, "S": 85}, "structure": {"method": "A learned potential's quench, last relaxed in r²SCAN+rVV10 by our DFT code.", "cubic_cell_side_angstrom": 14.049, "positions_angstrom": {"Ge": [[12.25, 10.9, 11.88], [11.29, 5.11, 12.02], [5.47, 10.21, 10.5], [1.14, 2.79, 2.82], [6.73, 2.06, 9.13], [0.42, 1.66, 5.28], [13.54, 13.11, 6.9], [10.24, 8.37, 12.47], [2.29, 1.09, 10.89], [12.29, 7.96, 4.32], [4.7, 7.13, 6.88], [6.7, 12.83, 10.38], [4.3, 3.16, 11.45], [0.32, 13.0, 10.33], [9.57, 5.94, 0.59]], "S": [[9.25, 10.16, 11.65], [0.17, 0.84, 11.53], [3.61, 6.29, 8.69], [0.93, 5.85, 13.19], [0.45, 7.95, 4.76], [5.64, 0.14, 8.96], [3.9, 8.85, 5.67], [13.3, 3.69, 1.99], [8.85, 8.0, 0.12], [5.78, 10.6, 1.0], [0.74, 12.93, 0.38], [1.0, 6.48, 3.4], [6.79, 7.57, 7.58], [4.53, 3.05, 1.79], [4.15, 5.12, 12.59], [5.03, 1.03, 1.86], [10.9, 9.06, 5.71], [11.74, 12.77, 13.02], [8.56, 2.32, 3.55], [11.72, 5.81, 0.06], [5.94, 3.03, 7.26], [8.96, 5.57, 2.72], [4.71, 5.39, 5.43], [10.69, 10.72, 10.28], [1.65, 6.13, 8.1], [9.25, 2.07, 1.64], [12.27, 1.85, 5.66], [3.79, 1.26, 12.51], [7.89, 0.15, 13.24], [10.36, 5.57, 5.8], [6.48, 3.23, 11.0], [0.91, 7.61, 0.22], [2.47, 6.02, 11.84], [2.1, 7.32, 1.87], [4.34, 6.22, 3.59], [1.47, 3.58, 4.91], [8.51, 13.78, 11.35], [10.4, 6.8, 10.88], [2.83, 2.97, 9.79], [0.8, 0.66, 3.32], [12.3, 3.38, 9.39], [8.99, 2.25, 6.86], [13.55, 8.79, 8.22], [7.09, 12.19, 1.69], [0.61, 7.52, 9.31], [5.1, 10.36, 6.38], [3.55, 11.65, 3.23], [12.79, 4.63, 7.85], [7.56, 0.55, 3.96], [12.07, 8.98, 2.33], [0.34, 11.01, 11.31], [11.78, 5.74, 4.31], [6.01, 7.02, 2.73], [5.03, 10.23, 2.84], [12.8, 12.51, 0.71], [7.21, 7.36, 10.84], [7.02, 5.32, 2.07], [5.33, 11.96, 11.9], [12.63, 12.98, 8.91], [8.97, 2.06, 8.92], [2.58, 3.26, 1.19], [6.79, 6.24, 9.2], [8.55, 12.56, 0.41], [9.83, 3.45, 12.33], [12.48, 2.21, 0.81], [13.13, 4.23, 11.08], [5.53, 8.27, 11.62], [7.12, 10.95, 9.21], [8.38, 4.58, 13.26], [1.67, 11.11, 0.57], [0.92, 10.3, 7.71], [7.75, 3.84, 6.61], [11.09, 1.09, 1.81], [0.16, 11.14, 6.03], [10.65, 10.74, 4.52], [10.23, 9.87, 2.73], [2.43, 13.26, 9.7], [1.22, 0.48, 6.97], [3.64, 9.93, 9.22], [1.8, 10.81, 2.61], [5.53, 0.83, 3.86], [12.27, 9.04, 13.07], [11.99, 13.86, 5.44], [3.93, 11.33, 7.75], [11.32, 6.06, 7.54]]}}, "density": {"method": "The volume that VASP's r²SCAN+rVV10 gave after the learned potential's quench.", "known_error": "It was about 4% under the measured density in 32 chalcogenide glasses and films.", "g_per_cm3": 2.28}, "thermal_conductivity": {"method": "Calculated by the harmonic theory of Allen and Feldman, in r²SCAN+rVV10 without spin, by our plane-wave PAW DFT code. That relaxed the cell's atoms again at its volume, to 0.003 eV/Å, and found its force constants by perturbation theory, at 300 eV and Γ. They were interpolated to 4×4×4 wavevectors, with the long-ranged forces of the Born charges. A mode's diffusivity sums its couplings to the others by the heat flux, and we gave that sum's delta function a Gaussian's standard deviation of 0.65 meV, which is four spacings of the lower half of the modes. The modes have Bose–Einstein statistics, and the structure is frozen at every temperature. Anharmonicity, the long free paths of sound waves, any electrons' heat and a film's interfaces are left out.", "known_error": "It usually reads low, and it failed its check on changes. For about 35 chalcogenide glasses and films at room temperature, it gave a median of about 0.75 of the measured value, and 0.6 to 1.15 for eight in ten. Most bulk selenides read about 0.7, as did Ge₂Sb₂Te₅, the best-measured film, while one laboratory's films and two Te-rich glasses mostly read high. It followed the changes among bulk Ge–Ga–Se glasses, but among like tellurides it did worse than assuming none. Other temperatures are unchecked, and many such glasses soften or crystallise below 600 K.", "at_300_k_w_per_m_k": 0.166, "along_x_y_and_z_at_300_k_w_per_m_k": [0.17, 0.165, 0.163], "by_temperature_w_per_m_k": {"100 K": 0.142, "150 K": 0.154, "200 K": 0.16, "250 K": 0.164, "300 K": 0.166, "400 K": 0.168, "500 K": 0.17, "600 K": 0.17}}, "dielectric_response": {"method": "Perturbation theory in r²SCAN+rVV10 by our DFT code, on one shifted k-point, with the ions' part from the harmonic modes at Γ. One soft mode can dominate that part in a cell.", "known_error": "These weren't checked against measurements, and defect levels in a quenched cell's gap can inflate them. In 99 chalcogenide cells the electronic constant was a median 6% above that of a method in VASP, and the static one 9%.", "electronic_dielectric_constant": 4.41, "static_dielectric_constant": 5.15, "mean_born_charges_e": {"Ge": 2.33, "S": -0.41}}, "run_times": ["r²SCAN+rVV10 relaxation, perturbation theory with a field and Allen–Feldman sums in our DFT code (100 atoms): 781 s on 16 vCPUs (AMD EPYC)."]}